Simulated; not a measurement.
{"material": "ZrO2 with Sr on 3.12% of the cation sites and compensating vacancies on 1.56% of the O sites, as a (001) film at 0% biaxial strain", "series": ["Fluorite oxides with 1 Sr on cation sites and 1 anion vacancy, in a cell of 32 formula units, as a (001) film at 0% strain: the host changes", "ZrO2 with 1 X on cation sites and 1 anion vacancy, in a cell of 32 formula units, as a (001) film at 0% strain: the element X changes", "ZrO2 with n Sr on cation sites and n anion vacancies, in a cell of 32 formula units, as a (001) film at 0% strain: the number n changes", "ZrO2 with 1 Sr on cation sites and 1 anion vacancy, in a cell of 32 formula units, as a (001) film: the strain changes"], "method": "Plane-wave PAW DFT in our DFT code, with static nuclei, in a neutral periodic cell of 32 formula units, Zr31SrO63. Structures were searched with the learned potential PET-MAD, which also proposed the steps, and relaxed on r²SCAN+rVV10's forces at the k-point (¼, ¼, ¼). Values in r²SCAN, PBEsol and LDA are each relaxed again in that functional, on its own lattice, and HSE06's are single points on the r²SCAN+rVV10 structures. Energies, gaps and charges are taken on four k-points that include Γ, after a search for lower electronic states, which also tries spin in the main method, and in the others if the gap is narrow. A gap is between the last filled and the first empty level there, a defect's included. The smooth cutoff is centred at 570 eV, or 510 eV in HSE06. The film is a bulk cell with no surfaces, whose plane is held at this strain from the same composition's stress-free polar phase (positive is tensile). It can stretch and shear out of that plane. The polar phase's long axis is a, its polar and spacer layers alternate along b, and its polar axis is c. Space groups are those of the pure oxides. Each phase was tested for a plateau by relaxing its atoms further, towards 0.001 eV/Å, and then its cell if they moved, and any fall of over 0.5 meV per formula unit was kept. The cations are in one fixed quasi-random arrangement. Coordinations are Hoppe's effective ones, with their weighted bond lengths. PET-MAD tried each compensating vacancy or guest anion on each site in turn, separately in each stress-free phase. The search for the tetragonal phase leans against forms in which Hf and Zr lose their eighth bond, and of two searches for a sevenfold phase, one that keeps it whole is preferred to one that half collapses. Each rival phase is clamped to the same plane, in the lowest of the orientations that fit it best. The polar phase has the film's named orientation, and is listed again in its own lowest one, which is the fair match for its rivals. Lattices are in the first one's axes. The orientations that are tried follow the pure phase's shape and symmetry, so with dopants or vacancies an untried one can lie lower. The other methods keep the main one's orientations, which needn't be their lowest, as the functionals differ in how far they favour a denser one. A phase that wasn't found may last in an orientation that fits less well. Two cells' levels are lined up by the mean electrostatic potential at their O atoms. There is no vibrational, surface or interface energy.", "known_errors": ["The checks against measurements give mean differences, for r²SCAN+rVV10 unless another method is named. Our marks were set beforehand. A value's is in brackets, and changes between compositions or stresses have to be within 50% of their size, with 80% going the right way.", "The polar phase's lattice constants, against measured ones of HfO2 with Ce, Y or Zr and of ZrO2: 0.6% off on 16 values (mark 1%). This met our marks.", "The HSE06 gap, against a film of Hf0.5Zr0.5O2: 6% too high on 1 value (mark 10%). This met our marks.", "The tetragonal phase's energy over the monoclinic's at 0 K, against the heats of that change in hot HfO2 and ZrO2: 28% too high on 2 values (mark 30%); the change is 98% off. This missed our marks.", "Whether the dopants with which one lab found a high remanent polarisation (Y, La, Sr, Ba, Nd, Sm and Er) favour polar over monoclinic HfO2, at 6.25%, more than those with a low one (Al, Ga, In, Mg, Co and Ni): 42 of 42 pairs go the right way. This met our marks. The order within either group wasn't tested.", "Which way HfO2's phases move with more Y, Sr, Ba, Mg or Ce, against experiment: 5 of 6 go the right way. This met our marks. The wrong one is Mg's.", "Other dopants weren't checked, nor the effects of vacancies or strain.", "VASP's r²SCAN+rVV10 differs by 6% on 23 energies (of 36 meV per formula unit on average).", "In undoped crystals, on 33 energies (of 47 meV per formula unit on average), the differences from the RPA are 6% for r²SCAN+rVV10, 33% for r²SCAN, 13% for PBEsol, 35% for LDA and 50% for HSE06.", "A doped cell's stress-free phases are searched twice, the second time harder. So a lower form may remain.", "Another quasi-random arrangement of the dopants changed 84 energies between phases by 24% on average, and 28 meV per formula unit at most."], "doubts": ["Some of these results are doubtful; see the notes after them."], "energy_over_the_polar_phase_meV_per_formula_unit": {"monoclinic (P2₁/c)": {"r²SCAN+rVV10": -18.2, "r²SCAN": -31.3, "PBEsol": -34.5, "LDA": -22.4, "HSE06": -41.2, "methods_agree_on_the_sign": "yes"}, "antipolar orthorhombic (Pbca)": {"r²SCAN+rVV10": -12.0, "r²SCAN": -8.8, "PBEsol": -9.5, "LDA": -11.1, "HSE06": -6.3, "methods_agree_on_the_sign": "yes"}, "tetragonal (P4₂/nmc)": {"r²SCAN+rVV10": 25.5, "r²SCAN": 24.4, "PBEsol": 22.9, "LDA": 14.9, "HSE06": 28.8, "methods_agree_on_the_sign": "yes"}, "best-oriented polar": {"r²SCAN+rVV10": 0.0, "r²SCAN": 0.0, "PBEsol": 0.0, "LDA": 0.0, "HSE06": 0.0, "methods_agree_on_the_sign": "too close to tell"}}, "lowest_of_these": {"r²SCAN+rVV10": "monoclinic", "r²SCAN": "monoclinic", "PBEsol": "monoclinic", "LDA": "monoclinic", "HSE06": "monoclinic"}, "changes": {"from": "ZrO2 with Sr on 3.12% of the cation sites and compensating vacancies on 1.56% of the O sites, stress-free", "the monoclinic (P2₁/c) phase's energy over that of the polar phase in the film's named orientation, in meV per formula unit": {"r²SCAN+rVV10": 4.1, "r²SCAN": 6.7, "PBEsol": 5.5, "LDA": 4.3, "HSE06": 9.0, "methods_agree_on_the_sign": "yes"}, "the antipolar orthorhombic (Pbca) phase's energy over that of the polar phase in the film's named orientation, in meV per formula unit": {"r²SCAN+rVV10": 1.2, "r²SCAN": 1.3, "PBEsol": 1.1, "LDA": 1.0, "HSE06": 1.5, "methods_agree_on_the_sign": "too close to tell"}, "the tetragonal (P4₂/nmc) phase's energy over that of the polar phase in the film's named orientation, in meV per formula unit": {"r²SCAN+rVV10": 7.0, "r²SCAN": 2.1, "PBEsol": 5.3, "LDA": 13.2, "HSE06": 6.1, "methods_agree_on_the_sign": "yes"}, "the polar phase's gap, in eV": {"r²SCAN+rVV10": 0.0, "r²SCAN": 0.0, "PBEsol": 0.0, "LDA": 0.0, "HSE06": 0.0, "methods_agree_on_the_sign": "too close to tell"}, "the polar phase's last filled and first empty levels, in eV": {"HSE06": [0.0, 0.0]}}, "phases": {"polar orthorhombic (Pca2₁)": {"search": "PET-MAD relaxed 17 starts, of which 17 kept this phase, and r²SCAN+rVV10 refined 1.", "r²SCAN+rVV10": {"a_b_c_A": [5.281, 5.066, 5.106], "volume_per_cation_site_A3": 34.15, "by_element": {"Sr": {"coordination": 6.3, "bond_A": 2.443, "bader_charge_e": 1.59}, "Zr": {"coordination": 6.6, "bond_A": 2.143, "bader_charge_e": 2.69}, "O": {"coordination": 3.3, "bond_A": 2.144, "bader_charge_e": -1.35}}, "mean_anion_shifts_from_fluorite_A": {"tetragonal_along_a": 0.351, "polar_along_c": 0.281, "antipolar_along_c": 0.276}, "mean_stress_in_the_plane_GPa": 0.0, "rms_shift_from_the_pure_phase_A": 0.1}, "r²SCAN": {"a_b_c_A": [5.297, 5.078, 5.121]}, "PBEsol": {"a_b_c_A": [5.267, 5.056, 5.094]}, "LDA": {"a_b_c_A": [5.222, 5.021, 5.054]}, "gap_eV": {"r²SCAN+rVV10": 3.96, "r²SCAN": 4.0, "PBEsol": 3.52, "LDA": 3.49, "HSE06": 5.07}, "lowest_sites_found": [{"what": "anion vacancy", "bonded_sites": ["Sr", "Zr", "Zr"], "nearest_dopant_A": 2.0}]}, "monoclinic (P2₁/c)": {"search": "PET-MAD relaxed 18 starts, of which 18 kept this phase, and r²SCAN+rVV10 refined 2.", "r²SCAN+rVV10": {"a_b_c_A": [5.281, 5.066, 5.29], "angles_deg": [98.4, 90.0, 90.0], "volume_per_cation_site_A3": 35.0, "by_element": {"Sr": {"coordination": 5.7, "bond_A": 2.4, "bader_charge_e": 1.59}, "Zr": {"coordination": 6.6, "bond_A": 2.138, "bader_charge_e": 2.68}, "O": {"coordination": 3.4, "bond_A": 2.14, "bader_charge_e": -1.34}}, "mean_stress_in_the_plane_GPa": -0.9}, "r²SCAN": {"a_b_c_A": [5.297, 5.078, 5.323], "angles_deg": [98.6, 90.0, 90.0]}, "PBEsol": {"a_b_c_A": [5.267, 5.056, 5.298], "angles_deg": [98.8, 90.0, 90.0]}, "LDA": {"a_b_c_A": [5.222, 5.021, 5.249], "angles_deg": [98.8, 90.0, 90.0]}, "gap_eV": {"r²SCAN+rVV10": 4.16, "r²SCAN": 4.2, "PBEsol": 3.66, "LDA": 3.64, "HSE06": 5.24}, "last_filled_and_first_empty_levels'_shifts_from_the_polar_phase_eV": {"HSE06": [-0.06, 0.11]}, "lowest_sites_found": [{"what": "anion vacancy", "bonded_sites": ["Sr", "Zr", "Zr"], "nearest_dopant_A": 2.1}]}, "antipolar orthorhombic (Pbca)": {"search": "PET-MAD relaxed 18 starts, of which 18 kept this phase, and r²SCAN+rVV10 refined 2.", "r²SCAN+rVV10": {"a_b_c_A": [5.281, 5.066, 5.098], "angles_deg": [89.8, 90.0, 90.0], "volume_per_cation_site_A3": 34.1, "by_element": {"Sr": {"coordination": 6.3, "bond_A": 2.458, "bader_charge_e": 1.6}, "Zr": {"coordination": 6.7, "bond_A": 2.148, "bader_charge_e": 2.69}, "O": {"coordination": 3.4, "bond_A": 2.149, "bader_charge_e": -1.35}}, "mean_stress_in_the_plane_GPa": 1.5}, "r²SCAN": {"a_b_c_A": [5.297, 5.078, 5.114], "angles_deg": [89.9, 90.0, 90.0]}, "PBEsol": {"a_b_c_A": [5.267, 5.056, 5.086], "angles_deg": [89.8, 90.0, 90.0]}, "LDA": {"a_b_c_A": [5.222, 5.021, 5.045], "angles_deg": [89.8, 89.9, 90.0]}, "gap_eV": {"r²SCAN+rVV10": 4.24, "r²SCAN": 4.26, "PBEsol": 3.72, "LDA": 3.68, "HSE06": 5.36}, "last_filled_and_first_empty_levels'_shifts_from_the_polar_phase_eV": {"HSE06": [-0.1, 0.19]}, "lowest_sites_found": [{"what": "anion vacancy", "bonded_sites": ["Sr", "Zr", "Zr"], "nearest_dopant_A": 2.0}]}, "tetragonal (P4₂/nmc)": {"search": "PET-MAD relaxed 17 starts, of which 17 kept this phase, and r²SCAN+rVV10 refined 3.", "r²SCAN+rVV10": {"a_b_c_A": [5.281, 5.066, 5.098], "angles_deg": [89.4, 90.0, 90.0], "volume_per_cation_site_A3": 34.09, "by_element": {"Sr": {"coordination": 6.8, "bond_A": 2.446, "bader_charge_e": 1.59}, "Zr": {"coordination": 6.4, "bond_A": 2.144, "bader_charge_e": 2.69}, "O": {"coordination": 3.2, "bond_A": 2.147, "bader_charge_e": -1.35}}, "mean_stress_in_the_plane_GPa": 0.9, "rms_shift_from_the_pure_phase_A": 0.15, "share_of_Hf_and_Zr_with_eight_bonds_of_those_that_vacancies_allow": 0.92}, "r²SCAN": {"a_b_c_A": [5.297, 5.078, 5.131], "angles_deg": [89.4, 87.7, 90.0]}, "PBEsol": {"a_b_c_A": [5.267, 5.056, 5.105], "angles_deg": [89.3, 87.7, 90.0]}, "LDA": {"a_b_c_A": [5.222, 5.021, 5.039], "angles_deg": [89.5, 90.1, 90.0]}, "gap_eV": {"r²SCAN+rVV10": 4.36, "r²SCAN": 4.43, "PBEsol": 3.93, "LDA": 3.86, "HSE06": 5.49}, "last_filled_and_first_empty_levels'_shifts_from_the_polar_phase_eV": {"HSE06": [-0.08, 0.34]}, "lowest_sites_found": [{"what": "anion vacancy", "bonded_sites": ["Sr", "Zr", "Zr", "Zr"], "nearest_dopant_A": 2.1}]}, "best-oriented polar": {"search": "PET-MAD relaxed 18 starts, of which 18 kept this phase, and r²SCAN+rVV10 refined 2.", "r²SCAN+rVV10": {"a_b_c_A": [5.281, 5.066, 5.106], "volume_per_cation_site_A3": 34.15, "by_element": {"Sr": {"coordination": 6.3, "bond_A": 2.443, "bader_charge_e": 1.59}, "Zr": {"coordination": 6.6, "bond_A": 2.143, "bader_charge_e": 2.69}, "O": {"coordination": 3.3, "bond_A": 2.144, "bader_charge_e": -1.35}}, "mean_stress_in_the_plane_GPa": 0.0}, "r²SCAN": {"a_b_c_A": [5.297, 5.078, 5.121]}, "PBEsol": {"a_b_c_A": [5.267, 5.056, 5.094]}, "LDA": {"a_b_c_A": [5.222, 5.021, 5.054]}, "gap_eV": {"r²SCAN+rVV10": 3.96, "r²SCAN": 4.0, "PBEsol": 3.52, "LDA": 3.49, "HSE06": 5.07}, "last_filled_and_first_empty_levels'_shifts_from_the_polar_phase_eV": {"HSE06": [0.0, 0.0]}}, "non-polar orthorhombic (Pbcn)": {"not_found": "It wasn't found without stress, so it wasn't tried as a film."}}, "r²SCAN+rVV10_structure_of_the_polar_phase": {"cell_A": [[10.563, 0.0, 0.0], [0.0, 10.132, 0.0], [-0.009, -0.002, 10.212]], "fractional_positions": {"Sr": "0.0007 0.9893 0.9989", "Zr": "0.0177 0.0099 0.4988; 0.9869 0.2409 0.2464; 0.9866 0.2426 0.7508; 0.0158 0.5146 0.0023; 0.0180 0.5041 0.4968; 0.9858 0.7401 0.2565; 0.9908 0.7332 0.7314; 0.2339 0.0108 0.2512; 0.2351 0.0105 0.7511; 0.2611 0.2391 0.9983; 0.2661 0.2407 0.4996; 0.2357 0.5100 0.2488; 0.2359 0.5073 0.7521; 0.2699 0.7442 0.0002; 0.2703 0.7442 0.5010; 0.5163 0.0117 0.9998; 0.5178 0.0113 0.4990; 0.4833 0.2428 0.2492; 0.4848 0.2418 0.7493; 0.5107 0.5052 0.0010; 0.5164 0.5083 0.5020; 0.4840 0.7429 0.2521; 0.4864 0.7431 0.7499; 0.7370 0.0143 0.2461; 0.7370 0.0127 0.7458; 0.7648 0.2452 0.0002; 0.7685 0.2422 0.4991; 0.7350 0.5062 0.2541; 0.7362 0.5089 0.7536; 0.7473 0.7381 0.0120; 0.7640 0.7438 0.5025", "O": "0.1364 0.1480 0.1298; 0.1176 0.1464 0.3764; 0.1344 0.1432 0.6227; 0.1246 0.1572 0.8689; 0.0668 0.4145 0.1792; 0.1850 0.4090 0.4283; 0.0690 0.4114 0.6776; 0.1847 0.4166 0.9335; 0.1343 0.6502 0.1251; 0.1183 0.6430 0.3764; 0.1369 0.6437 0.6228; 0.1113 0.6496 0.8736; 0.0733 0.9067 0.2115; 0.1897 0.9150 0.4442; 0.0630 0.9126 0.6913; 0.1962 0.9036 0.9231; 0.3851 0.1063 0.1238; 0.3683 0.1074 0.3755; 0.3862 0.1076 0.6248; 0.3684 0.1054 0.8751; 0.3181 0.3427 0.1802; 0.4350 0.3412 0.4313; 0.3179 0.3421 0.6798; 0.4322 0.3404 0.9281; 0.3849 0.6064 0.1273; 0.3672 0.6073 0.3760; 0.3864 0.6067 0.6264; 0.3649 0.6084 0.8756; 0.3226 0.8437 0.1797; 0.4366 0.8428 0.4290; 0.3206 0.8412 0.6804; 0.4455 0.8395 0.9314; 0.6309 0.1462 0.1237; 0.6185 0.1443 0.3729; 0.6349 0.1470 0.6232; 0.6138 0.1429 0.8743; 0.5674 0.4082 0.1795; 0.6834 0.4092 0.4305; 0.5695 0.4119 0.6834; 0.6839 0.4154 0.9316; 0.6296 0.6406 0.1323; 0.6154 0.6452 0.3800; 0.6375 0.6444 0.6303; 0.6118 0.6425 0.8797; 0.5776 0.9036 0.1723; 0.6865 0.9101 0.4262; 0.5707 0.9100 0.6773; 0.7055 0.9127 0.9280; 0.8732 0.1197 0.1305; 0.8698 0.1045 0.3759; 0.8861 0.1081 0.6231; 0.8574 0.1243 0.8664; 0.8198 0.3487 0.1773; 0.9337 0.3412 0.4258; 0.8174 0.3453 0.6749; 0.9290 0.3574 0.9218; 0.8799 0.6096 0.1253; 0.8647 0.6079 0.3768; 0.8850 0.6014 0.6239; 0.8675 0.6453 0.8777; 0.8310 0.8509 0.1642; 0.9364 0.8355 0.4401; 0.8219 0.8425 0.6824"}}, "notes_on_the_results": {"doubts": ["Of the Hf and Zr that could have eight bonds in the tetragonal cell, fewer keep them in r²SCAN (44%) and PBEsol (44%) than in r²SCAN+rVV10 (92%). So that cell has distorted there, and part of the difference between the functionals is one of structure."]}, "run_times": ["one phase's search with PET-MAD, and its r²SCAN+rVV10 relaxations in our DFT code, 5 runs (95 atoms): 446 to 1,224 s each on 4 vCPUs (AMD EPYC).", "one phase's search with PET-MAD, and its r²SCAN+rVV10 relaxations in our DFT code, 5 runs (95 atoms): 501 to 1,736 s each on 8 vCPUs (AMD EPYC, Intel Xeon).", "tighter r²SCAN+rVV10 relaxations of the phases in our DFT code, 6 runs (95 atoms): 55 to 166 s each on 8 vCPUs (AMD EPYC, Intel Xeon).", "one phase's r²SCAN+rVV10 relaxations in our DFT code as a clamped film, with starts and steps from PET-MAD, 5 runs (95 atoms): 140 to 405 s each on 8 vCPUs (AMD EPYC, Intel Xeon).", "r²SCAN+rVV10 single points in our DFT code, with a search for lower electronic states and Bader charges (95 atoms): 3,857 s on 8 vCPUs (Intel Xeon).", "the phases, bands and saddle relaxed again in r²SCAN, in our DFT code, with steps from PET-MAD (95 atoms): 4,624 s on 8 vCPUs (Intel Xeon).", "tighter r²SCAN relaxations of the phases in our DFT code (95 atoms): 222 s on 8 vCPUs (AMD EPYC).", "r²SCAN single points in our DFT code, with a search for lower electronic states (95 atoms): 1,861 s on 8 vCPUs (Intel Xeon).", "the phases, bands and saddle relaxed again in PBEsol, in our DFT code, with steps from PET-MAD (95 atoms): 2,783 s on 8 vCPUs (Intel Xeon).", "tighter PBEsol relaxations of the phases in our DFT code (95 atoms): 780 s on 8 vCPUs (Intel Xeon).", "PBEsol single points in our DFT code, with a search for lower electronic states (95 atoms): 509 s on 8 vCPUs (Intel Xeon).", "the phases, bands and saddle relaxed again in LDA, in our DFT code, with steps from PET-MAD (95 atoms): 2,575 s on 8 vCPUs (Intel Xeon).", "tighter LDA relaxations of the phases in our DFT code (95 atoms): 251 s on 8 vCPUs (Intel Xeon).", "LDA single points in our DFT code, with a search for lower electronic states (95 atoms): 203 s on 8 vCPUs (AMD EPYC).", "HSE06 single points in our DFT code, with a search for lower electronic states (95 atoms): 1,716 s on 16 vCPUs (AMD EPYC)."]}